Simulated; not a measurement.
{"material": "amorphous Si₆₁Ba₂₆La₁₃ oxynitride with 13% N", "family": "silicate glasses and oxynitrides", "design": {"base": "Si", "second": "Ba", "second_percent": 26, "third": "La", "third_percent": 13, "fourth": null, "fourth_percent": 0, "nitrogen": 13}, "nominal_atomic_percent": {"Ba": 10.11, "La": 5.05, "N": 7.95, "O": 53.18, "Si": 23.71}, "method": "One cell of this glass, which learned potentials quenched from the melt and DFT then relaxed. One cell's values scatter about the glass's. Springs kept the hot anions from pairing. So fast a quench leaves more disorder than a real glass has, and the composition may really crystallise or unmix. VASP then calculated the cells in r²SCAN+rVV10 at one k-point, without spin. A cell counts as relaxed if no force is over 0.15 eV/Å. A learned potential proposes how the ions follow a strain or a field, and directions in which it slides are pinned. That can leave one cell's modulus a fifth too high. The moduli are Voigt's averages, an upper bound. Neighbours are counted within 1.32 times the cation's usual distance to its three nearest anions, and their means are over the cations. The mean bond length averages each kind of bond's median. The formation energy is from the elements' crystals and molecules, whose runs had their own cutoff and k-meshes, with no correction. The electrons' responses are plain r²SCAN's. The spectrum is of independent electrons on a finer mesh, with the empty bands raised by HSE06's shift. Tauc's line is fitted where α is 30,000 to 200,000 per cm, and no gap is given where it ends well below the cells' lowest transitions. The index is at 633 nm, from ε∞ in a finite field, with that spectrum's dispersion.", "check_against_measurements": {"summary": "Against measurements on dense films and bulk glasses of oxides and oxynitrides, this method's mean error, and its root-mean-square error in a change, were: density 1% low and 5% (45 cases); Young's modulus 18% low and 21% (29 cases); index 1% high and 3% (34 cases); dielectric constant κ 3% low and 37% (76 cases); Tauc gap 13% low and 23% (31 cases, and 1 with no value). Over amorphous materials of all sorts, they were 1% high and 2% for 50 bond lengths, and 1% high and 13% for 53 coordination numbers. No formation energy or thermal conductivity was compared.", "properties": {"density": {"bar": "met", "least_change_taken_as_resolved": "12%"}, "Young's modulus": {"bar": "missed, with an error in a change of 21% (23% among films), against a bar of 11% and 64% for predicting no change", "least_change_taken_as_resolved": "26%"}, "refractive index": {"bar": "missed, with an error in a change of 4.1% among films, against a bar of 3.5% and 19% for predicting no change", "least_change_taken_as_resolved": "7%"}, "dielectric constant κ": {"bar": "missed, with an error in a change of 37% (45% among films), against a bar of 15% and 90% for predicting no change", "least_change_taken_as_resolved": "57%"}, "Tauc gap": {"bar": "missed, with an error in a change of 23%, against a bar of 9% and 39% for predicting no change", "least_change_taken_as_resolved": "26%"}, "mean bond length": {"bar": "missed, with an error in a change of 2.7% among films, against a bar of 2% and 22% for predicting no change", "least_change_taken_as_resolved": "4%"}, "mean coordination number": {"bar": "missed, with an error in a change of 13% (15% among films), against a bar of 10% and 69% for predicting no change", "least_change_taken_as_resolved": "17%"}}}, "atoms_in_the_cell": {"Ba": 10, "La": 4, "N": 8, "O": 52, "Si": 24}, "density_g_per_cm3": 3.94, "youngs_modulus_gpa": 65.077, "mean_coordination": 5.289, "mean_bond_length_angstrom": 2.225, "formation_energy_ev_per_atom": -2.917, "static_dielectric_constant": 9.563, "refractive_index": 1.719, "tauc_gap_ev": 5.214, "bulk_modulus_gpa": 57.47, "shear_modulus_gpa": 24.815, "electronic_dielectric_constant": 2.899, "hse06_gap_between_levels_at_gamma_ev": 4.416, "failures": [], "structure_from_the_learned_potential": {"cubic_cell_side_angstrom": 11.453, "positions_angstrom": {"Ba": [[8.523, 9.206, 2.135], [4.965, 10.274, 6.657], [6.12, 2.996, 4.891], [5.226, 7.114, 10.961], [5.522, 6.593, 3.716], [2.633, 3.363, 10.547], [3.215, 6.246, 7.617], [6.49, 2.511, 8.957], [11.287, 8.105, 10.873], [3.522, 9.774, 1.521]], "La": [[9.774, 3.119, 0.173], [9.075, 5.686, 5.8], [8.967, 9.899, 7.402], [2.545, 0.951, 4.292]], "N": [[7.098, 8.405, 6.676], [8.785, 9.852, 5.027], [6.962, 0.52, 4.44], [6.314, 9.237, 3.931], [0.981, 0.759, 6.229], [9.681, 6.806, 1.407], [9.457, 3.328, 4.822], [0.851, 3.28, 4.938]], "O": [[6.167, 11.182, 1.968], [3.994, 1.778, 6.229], [2.352, 8.879, 10.401], [10.635, 2.561, 7.16], [8.592, 4.026, 9.819], [0.652, 10.814, 10.357], [3.168, 11.399, 10.583], [9.551, 0.277, 3.331], [11.106, 5.281, 7.092], [7.915, 11.431, 0.142], [2.234, 10.02, 5.642], [0.086, 9.696, 7.15], [8.126, 7.281, 4.334], [9.353, 9.698, 10.126], [9.901, 0.865, 10.179], [5.197, 9.765, 10.927], [11.24, 4.667, 0.718], [7.975, 4.637, 1.121], [1.131, 7.65, 5.811], [7.948, 3.034, 6.93], [5.447, 0.953, 11.205], [5.54, 4.133, 11.402], [0.86, 0.066, 3.004], [10.841, 4.992, 3.298], [7.982, 6.466, 10.693], [7.851, 0.024, 8.855], [3.256, 4.263, 5.822], [2.218, 8.27, 3.545], [9.974, 7.757, 6.723], [0.614, 7.382, 8.336], [7.149, 2.265, 1.167], [2.305, 5.6, 3.786], [6.942, 7.138, 1.453], [3.783, 7.908, 5.688], [4.374, 11.105, 3.786], [1.825, 2.902, 7.521], [3.099, 3.061, 3.457], [9.174, 0.801, 5.992], [10.694, 0.247, 1.027], [5.923, 4.171, 2.673], [5.069, 0.111, 8.763], [10.26, 5.994, 9.53], [1.355, 5.157, 9.336], [4.176, 3.652, 8.254], [2.243, 10.572, 8.213], [6.445, 5.771, 6.135], [5.471, 6.997, 8.422], [3.49, 7.009, 1.731], [0.549, 2.025, 11.05], [0.82, 6.775, 1.905], [7.993, 6.131, 8.112], [10.925, 2.385, 2.637]], "Si": [[0.108, 5.743, 8.533], [10.93, 0.718, 2.595], [7.552, 8.668, 5.005], [9.263, 2.441, 6.253], [0.049, 8.041, 6.949], [8.691, 11.156, 10.167], [0.648, 2.378, 6.506], [2.148, 10.347, 9.837], [10.853, 3.46, 3.937], [2.399, 8.445, 5.156], [11.304, 0.61, 10.992], [5.988, 10.868, 3.63], [6.463, 3.846, 1.222], [8.558, 0.023, 4.667], [8.175, 6.275, 0.897], [8.666, 5.594, 9.492], [6.654, 0.749, 0.819], [3.385, 3.037, 7.009], [2.237, 6.825, 2.698], [4.823, 11.17, 10.263], [6.637, 6.874, 7.321], [2.355, 4.08, 4.426], [10.938, 5.786, 1.844], [1.32, 10.75, 6.852]]}}, "structure_relaxed_by_dft": {"cubic_cell_side_angstrom": 11.435, "positions_angstrom": {"Ba": [[8.491, 9.223, 2.1], [4.963, 10.244, 6.641], [6.097, 3.009, 4.918], [5.204, 7.089, 10.916], [5.498, 6.579, 3.7], [2.669, 3.364, 10.554], [3.197, 6.23, 7.61], [6.478, 2.511, 8.957], [11.282, 8.056, 10.862], [3.572, 9.75, 1.54]], "La": [[9.758, 3.109, 0.152], [9.053, 5.668, 5.756], [8.927, 9.866, 7.379], [2.527, 0.959, 4.299]], "N": [[7.079, 8.369, 6.634], [8.749, 9.836, 5.008], [6.953, 0.537, 4.445], [6.292, 9.236, 3.906], [0.974, 0.764, 6.234], [9.657, 6.818, 1.415], [9.446, 3.306, 4.829], [0.856, 3.276, 4.947]], "O": [[6.174, 11.187, 1.967], [3.987, 1.768, 6.23], [2.373, 8.839, 10.406], [10.607, 2.559, 7.182], [8.556, 4.017, 9.803], [0.652, 10.77, 10.357], [3.17, 11.371, 10.576], [9.542, 0.285, 3.33], [11.098, 5.266, 7.065], [7.913, 0.0, 0.129], [2.237, 10.008, 5.64], [0.073, 9.68, 7.132], [8.103, 7.265, 4.291], [9.34, 9.659, 10.129], [9.898, 0.845, 10.129], [5.222, 9.755, 10.905], [11.195, 4.658, 0.739], [7.976, 4.644, 1.118], [1.138, 7.637, 5.802], [7.916, 3.016, 6.929], [5.438, 0.965, 11.184], [5.535, 4.149, 11.394], [0.868, 0.054, 2.98], [10.811, 4.993, 3.317], [7.966, 6.469, 10.67], [7.833, 11.433, 8.83], [3.257, 4.257, 5.826], [2.223, 8.266, 3.535], [9.952, 7.732, 6.678], [0.602, 7.369, 8.322], [7.153, 2.279, 1.156], [2.303, 5.596, 3.787], [6.91, 7.137, 1.446], [3.789, 7.89, 5.68], [4.362, 11.114, 3.78], [1.825, 2.907, 7.531], [3.107, 3.059, 3.462], [9.168, 0.786, 5.998], [10.657, 0.276, 1.015], [5.941, 4.175, 2.691], [5.051, 0.128, 8.739], [10.232, 5.981, 9.499], [1.349, 5.151, 9.335], [4.185, 3.654, 8.254], [2.238, 10.528, 8.212], [6.439, 5.729, 6.102], [5.451, 6.976, 8.381], [3.487, 6.993, 1.72], [0.567, 2.019, 11.012], [0.809, 6.771, 1.914], [7.976, 6.118, 8.085], [10.928, 2.388, 2.642]], "Si": [[0.106, 5.725, 8.515], [10.916, 0.722, 2.583], [7.529, 8.648, 4.974], [9.243, 2.427, 6.264], [0.043, 8.024, 6.931], [8.684, 11.122, 10.141], [0.639, 2.383, 6.521], [2.153, 10.308, 9.839], [10.841, 3.455, 3.946], [2.404, 8.437, 5.147], [11.293, 0.605, 10.96], [5.98, 10.874, 3.629], [6.469, 3.856, 1.229], [8.546, 0.029, 4.662], [8.158, 6.286, 0.893], [8.638, 5.588, 9.47], [6.651, 0.765, 0.81], [3.385, 3.031, 7.016], [2.231, 6.815, 2.69], [4.821, 11.156, 10.242], [6.622, 6.846, 7.283], [2.352, 4.077, 4.432], [10.9, 5.786, 1.859], [1.315, 10.735, 6.85]]}}, "run_times": ["melt and quench on the learned potential PET-MAD-S 1.6 (with VASP's single points, to correct its pressure), 6 runs (98 to 105 atoms): 3,929 to 4,624 s each on 4 vCPUs (Intel Xeon).", "r²SCAN+rVV10 relaxation in VASP, 6 runs (98 to 105 atoms): 547 to 5,427 s each on 16 vCPUs (AMD EPYC, Intel Xeon).", "r²SCAN response to a field in VASP, 4 runs (98 to 103 atoms): 2,306 to 3,253 s each on 16 vCPUs (AMD EPYC).", "r²SCAN+rVV10 force constants in VASP, 4 runs (98 to 103 atoms): 709 to 1,136 s each on 16 vCPUs (AMD EPYC, Intel Xeon).", "r²SCAN+rVV10 elastic constants in VASP, 6 runs (98 to 105 atoms): 832 to 2,032 s each on 16 vCPUs (AMD EPYC, Intel Xeon).", "HSE06 levels in VASP, 4 runs (98 to 103 atoms): 182 to 338 s each on 16 vCPUs (AMD EPYC, Intel Xeon).", "r²SCAN optical spectrum in VASP, 4 runs (98 to 103 atoms): 693 to 1,258 s each on 16 vCPUs (AMD EPYC, Intel Xeon).", "r²SCAN response to a field in VASP (again, by damped steps, as the Born charges had missed their sum rule) (98 atoms): 1,261 s on 16 vCPUs (Intel Xeon)."]}